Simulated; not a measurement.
{"formula": "Ba4SrAg", "space_group": "P2_1/m", "property": "electric field gradients and quadrupole couplings", "method": {"name": "r²SCAN", "program": "dft", "known_error": "In our tests on 74 crystals, none a known magnet or with a U, 83 quadrupole couplings lay typically 10% from the measured ones, but small ones can be far off, and in four salts with nearly degenerate d orbitals Fe's Mössbauer splittings were mostly 1.6 to 3 times too large."}, "notes": ["The gradients are those of the magnetic state, whose order, uneven filling of the orbitals or slight distortion can give a site a gradient or an asymmetry that the structure's symmetry forbids. An NQR line leaves out the hyperfine field of that order, which would split it.", "The remaining notes are on the crystal's structure and ground state.", "r²SCAN can give a metal moments that are too large, or that the real one lacks, and can choose the wrong order."], "caution": "Some of these results are doubtful; see the notes after them.", "structure": {"cell": {"a": 7.199, "b": 8.712, "c": 10.761, "beta": 101.81}, "sites": [["Ba", "2e", 0.1161, 0.25, 0.0478], ["Ba", "2e", 0.7817, 0.25, 0.6598], ["Ba", "4f", 0.3466, 0.5129, 0.778], ["Sr", "2e", 0.217, 0.25, 0.4365], ["Ag", "2e", 0.6323, 0.25, 0.9589]], "relaxed_in": "r²SCAN", "starting_structure": "a calculated one from the Alexandria database"}, "values": {"sites": null}, "ground_state": {"method": "r²SCAN", "program": "dft", "energy_above_hull_meV_per_atom": 40, "magnetic_order": "ferromagnetic", "kind_of_order_is_decided_in_this_method": false}, "notes_on_the_results": {"notes": ["The gradients are for atoms at rest. Vzz is the tensor's principal value of largest size, in 10²¹ V/m², and η its asymmetry. C_Q is the size of eQVzz/h, for ¹³⁷Ba, which has spin 3/2 and Q = +236 mb (Stone, IAEA, INDC(NDS)-0833, 2021). A site's number counts its element's sites in the structure's order. None is given as a value, since a gradient at Ba didn't settle.", "At Ba1, Vzz = +4.23 at 88° to its shortest bond (to Ag) and η = 0.54, so ¹³⁷Ba has C_Q = 24.2 MHz and its NQR line at 12.7 MHz. A coarser mesh of k-points changes it by 16%.", "The gradient at Ba2 didn't settle, since its Vzz of about −1.16 changes by 1.28 on a coarser mesh of k-points.", "The gradient at Ba3 didn't settle, since its Vzz of about +3.15 changes by 0.91 on a coarser mesh of k-points.", "Vzz at other sites: Sr −1.36, Ag +4.76. Vzz at Sr is unsure, since it changes much with the k-points.", "At another element's site that isn't called unsure, a coarser mesh of k-points may change the gradient by up to a quarter, or by 0.04 × 10²¹ V/m² where it is small.", "The remaining notes are on the crystal's structure and ground state.", "The magnetic order is undecided, since a rougher run with opposed spins, which are slight within the atomic spheres, ended near or below parallel spins and wasn't followed up."]}, "run_times": {"this_property": ["r²SCAN single point with electric field gradients, with its SCF unconverged, 2 runs (12 atoms, 300 k-points, spin-polarised): 8.9 to 18 min each on 16 vCPUs (AMD EPYC).", "r²SCAN single point with electric field gradients (12 atoms, 300 k-points, spin-polarised): 8.8 min on 32 vCPUs (AMD EPYC).", "r²SCAN single point with electric field gradients (12 atoms, 144 k-points, spin-polarised): 13 min on 16 vCPUs (AMD EPYC).", "Together these used 15 vCPU-hours."]}}